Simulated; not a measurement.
{"material": "NbH₂ on Ge(001)", "family": "metallic compounds on silicon and germanium", "design": {"semiconductor": "Ge", "face": "(001)", "contact": "NbH2"}, "name": "NbH₂ on Ge(001)", "semiconductor": "Ge", "semiconductor_face": "(001)", "contact": "NbH2", "contact_structure": "relaxed from COD 9009022", "contact_space_group": "Fm-3m", "spin": "none, so any magnetic order is left out", "terminating_element": null, "segregated_element": null, "method": "Periodic cells of alternating semiconductor and contact, each with two interfaces and its own orientation of the contact, which takes the strain. The learned potential PET-MAD chose each cell's endings and arrangement. Our DFT code then relaxed all but the semiconductor's middle in r²SCAN (PAW, 480 eV). A barrier joins r²SCAN's Fermi level to the bulk's HSE06 band edges through the electrostatic potential in that middle, with spin–orbit coupling in the valence edge. It and the interface energy are means of the cell's two interfaces. The interface energy is against the bulk semiconductor and the strained contact, whose strain energy is the learned potential's, at the chemical potentials given, which are in the middle of any range that is left free, and against the pure element for any added atoms. That with no reservoir has each cell at the potentials that favour it least, of those that the two crystals allow. A relaxation has settled once its forces are under 0.12 eV/Å and the next step promises under 0.03 eV, or once they are under 0.35 eV/Å and two steps have gained under 0.03 eV.", "check_against_measurements": {"summary": "This method failed its comparison with measurements on such contacts. Against published barriers of 12 compound contacts on Si and Ge, half of them sputtered nitrides and most with one reading, it was 0.30 eV off (root mean square). The difference between two contacts was 0.36 eV off, which is worse than the 0.26 eV of predicting none, and had the right sign in only 7 of 18 pairs that differ by 0.2 eV or more. Three of the nitrides, including the worst miss, had an amorphous layer at the interface, which the calculation lacks, but it fails without them too. SiGe and interface energies are unchecked. So these values are this method's, and aren't known to be a real contact's.", "properties": {}}, "known_limit": "In the comparison with measurements, six of the seven contacts on Ge whose electron barriers were calculated under 0.35 eV measure 0.49 to 0.60 eV. So a low calculated electron barrier on Ge, or a high one for holes, is probably not a real contact's.", "notes": ["every interface is clean and at 0 K; the search lets the outer 3 to 4 Å of each crystal mix, which for a reactive metal can take up most or all of the contact, as that may be only 11 Å thick", "the search is short and can miss the lowest arrangement, and the barriers have no image lowering or band bending", "the k-mesh is shifted to leave out the zone's centre, so states at a band's very edge aren't sampled; a negative barrier means that the Fermi level lies in the band, and its size is rough", "VASP supplied the band edges' small steps from the k-mesh to the true extrema, and the spin–orbit shift"], "caution": "Some of these results are doubtful; see the notes after them.", "electron_barrier_eV": 0.54, "hole_barrier_eV": 0.11, "hse06_band_gap_eV": 0.65, "interface_energy_J_per_m2": 1.17, "interface_energy_with_no_reservoir_J_per_m2": 1.27, "values_are": "means over the cells", "cells_without_a_result": 0, "barrier_standard_error_eV": 0.07, "barrier_standard_error_is": "from the 0.14 eV by which such a contact's cells usually scatter", "chemical_potentials_against_the_elements_eV": {"Ge": 0.0, "Nb": -0.41, "H": -0.2}, "cells": [{"contact_face": "(111)", "contact_strains_percent": [1.9, -1.9], "area_angstrom2": 80.5, "formula": "H86Ge90Nb45", "electron_barrier_eV": 0.49, "hole_barrier_eV": 0.16, "interface_energy_J_per_m2": 0.99, "k_mesh": [6, 2, 1], "largest_force_eV_per_angstrom": 0.08, "relaxation_settled": true, "thickest_mixed_layer_angstrom": 0.0, "contact_atoms": 131, "contact_atoms_over_3.6_angstrom_from_the_semiconductors": 81, "structure_from_the_learned_potential": {"lattice_angstrom": [[4.013, 4.013, 0.0], [-12.04, 8.027, 0.0], [3.094, -2.655, 38.711]], "species": ["Nb", "Nb", "Nb", "Nb", "Nb", "Nb", "Nb", "Nb", "Nb", "H", "H", "H", "H", "H", "H", "H", "H", "H", "H", "H", "H", "H", "H", "H", "H", "H", "H", "Nb", "Nb", "Nb", "Nb", "Nb", "Nb", "Nb", "Nb", "Nb", "H", "H", "H", "H", "H", "H", "Ge", "Ge", "Ge", "Ge", "Ge", "Ge", "Ge", "Ge", "Ge", "Ge", "Ge", "Ge", "Ge", "Ge", "Ge", "Ge", "Ge", "Ge", "Ge", "Ge", "Ge", "Ge", "Ge", "Ge", "Ge", "Ge", "Ge", "Ge", "Ge", "Ge", "Ge", "Ge", "Ge", "Ge", "Ge", "Ge", "Ge", "Ge", "Ge", "Ge", "Ge", "Ge", "Ge", "Ge", "Ge", "Ge", "Ge", "Ge", "Ge", "Ge", "Ge", "Ge", "Ge", "Ge", "Ge", "Ge", "Ge", "Ge", "Ge", "Ge", "Ge", "Ge", "Ge", "Ge", "Ge", "Ge", "Ge", "Ge", "Ge", "Ge", "Ge", "Ge", "Ge", "Ge", "Ge", "Ge", "Ge", "Ge", "Ge", "Ge", "Ge", "Ge", "Ge", "Ge", "Ge", "Ge", "Ge", "Ge", "Ge", "Ge", "H", "H", "H", "H", "H", "H", "H", "Nb", "Nb", "Nb", "Nb", "Nb", "Nb", "Nb", "Nb", "Nb", "H", "H", "H", "H", "H", "H", "H", "H", "H", "H", "H", "H", "H", "H", "H", "H", "H", "H", "H", "Nb", "Nb", "Nb", "Nb", "Nb", "Nb", "Nb", "Nb", "Nb", "H", "H", "H", "H", "H", "H", "H", "H", "H", "H", "H", "H", "H", "H", "H", "H", "H", "H", "Nb", "Nb", "Nb", "Nb", "Nb", "Nb", "Nb", "Nb", "Nb", "H", "H", "H", "H", "H", "H", "H", "H", "H", "H", "H", "H", "H", "H", "H", "H", "H", "H"], "cartesian_positions_angstrom": [[-7.205, 6.556, -17.495], [0.327, 2.991, -17.433], [-6.376, 9.674, -17.45], [-4.086, 7.474, -17.422], [-2.801, 2.091, -17.409], [3.472, 3.886, -17.393], [-9.456, 8.827, -17.409], [-1.859, 5.272, -17.352], [-4.934, 4.362, -17.331], [-9.026, 6.981, -16.926], [-1.47, 3.422, -16.825], [-6.773, 4.784, -16.809], [-5.905, 7.882, -16.797], [1.648, 4.299, -16.769], [0.771, 1.203, -16.776], [-3.646, 5.71, -16.671], [-8.139, 10.123, -16.692], [-0.534, 6.572, -16.644], [-4.124, 7.488, -15.496], [-7.215, 6.591, -15.526], [3.397, 3.825, -15.474], [0.236, 3.001, -15.477], [-2.806, 2.049, -15.455], [-9.504, 8.91, -15.459], [-6.402, 9.69, -15.478], [-1.894, 5.334, -15.393], [-4.923, 4.309, -15.364], [-9.067, 7.074, -14.996], [-1.606, 3.5, -14.85], [-6.786, 4.766, -14.84], [0.68, 1.17, -14.81], [1.587, 4.259, -14.743], [-5.94, 7.919, -14.752], [-0.488, 6.526, -14.645], [-3.705, 5.708, -14.669], [-8.138, 10.085, -14.653], [-4.603, 9.341, -14.416], [-1.16, 1.705, -14.283], [-10.764, 7.44, -14.154], [1.97, 2.424, -14.102], [-2.292, 7.026, -14.082], [-5.575, 6.09, -14.054], [-7.785, 7.974, -12.849], [-0.141, 4.102, -12.727], [-4.234, 8.014, -12.724], [-3.175, 3.945, -12.706], [3.313, 4.094, -12.691], [-8.059, 10.039, -11.49], [-3.9, 5.981, -11.425], [-0.003, 2.038, -11.367], [-8.01, 6.03, -11.373], [-0.013, 6.089, -11.345], [-5.961, 5.954, -10.01], [-6.048, 10.092, -10.017], [-10.021, 9.972, -9.99], [-1.999, 2.001, -9.923], [-1.988, 6.107, -9.907], [-6.006, 8.028, -8.627], [2.009, 3.974, -8.551], [-1.992, 4.041, -8.533], [-10.044, 8.014, -8.52], [-6.017, 4.054, -8.469], [-8.002, 8.017, -7.142], [-4.044, 8.052, -7.112], [0.01, 4.007, -7.107], [4.003, 4.004, -7.102], [-3.991, 4.031, -7.085], [-0.004, 2.002, -5.68], [-8.028, 6.034, -5.682], [-8.023, 10.018, -5.69], [0.006, 6.021, -5.682], [-4.014, 6.042, -5.679], [-6.02, 10.033, -4.257], [-2.007, 6.02, -4.257], [-6.02, 6.02, -4.257], [2.007, 2.007, -4.257], [-2.007, 2.007, -4.257], [-10.033, 8.027, -2.838], [-2.007, 8.027, -2.838], [-6.02, 8.027, -2.838], [2.007, 4.013, -2.838], [-2.007, 4.013, -2.838], [-4.013, 8.027, -1.419], [0.0, 4.013, -1.419], [-4.013, 4.013, -1.419], [-8.027, 8.027, -1.419], [4.013, 4.013, -1.419], [-8.027, 6.02, 0.0], [0.0, 6.02, 0.0], [-4.013, 6.02, 0.0], [-8.027, 10.033, 0.0], [0.0, 2.007, 0.0], [-2.007, 6.02, 1.419], [2.007, 2.007, 1.419], [-2.007, 2.007, 1.419], [-6.02, 6.02, 1.419], [-6.02, 10.033, 1.419], [-2.007, 8.027, 2.838], [2.007, 4.013, 2.838], [-2.007, 4.013, 2.838], [-6.02, 8.027, 2.838], [-10.033, 8.027, 2.838], [0.0, 4.013, 4.257], [-8.027, 8.027, 4.257], [4.013, 4.013, 4.257], [-4.013, 4.013, 4.257], [-4.013, 8.027, 4.257], [0.027, 6.018, 5.672], [-8.051, 10.029, 5.677], [-0.008, 2.013, 5.691], [-4.038, 6.026, 5.696], [-8.012, 6.012, 5.684], [-1.988, 5.998, 7.059], [-6.027, 10.012, 7.064], [-10.05, 10.019, 7.127], [-2.005, 2.046, 7.14], [-6.039, 6.024, 7.173], [2.003, 4.03, 8.524], [-1.933, 7.944, 8.514], [-10.048, 7.96, 8.511], [-6.063, 8.086, 8.577], [-2.016, 4.079, 8.579], [-3.957, 7.945, 9.85], [-8.014, 11.999, 9.961], [0.005, 3.999, 9.963], [-8.128, 8.106, 10.027], [-4.0, 4.007, 10.055], [-7.754, 5.977, 11.209], [0.663, 5.964, 11.291], [0.124, 1.953, 11.353], [-8.865, 10.147, 11.357], [-4.408, 6.065, 11.389], [-5.336, 9.542, 11.658], [-2.046, 3.659, 12.715], [-1.401, 6.623, 12.777], [-6.544, 8.064, 12.79], [-9.753, 7.208, 12.804], [1.119, 4.383, 12.906], [-3.553, 8.739, 13.023], [-3.998, 3.974, 13.258], [-7.598, 11.667, 13.314], [-6.224, 6.164, 13.357], [-1.634, 1.838, 13.363], [-8.375, 8.514, 13.428], [-0.73, 4.899, 13.426], [1.563, 2.597, 13.497], [-5.32, 9.433, 13.531], [-3.15, 6.948, 13.586], [-5.823, 4.302, 14.042], [-2.554, 5.131, 14.062], [-7.151, 9.905, 14.091], [-10.205, 8.81, 14.113], [2.744, 4.059, 14.13], [-0.283, 3.075, 14.134], [0.563, 6.249, 14.115], [-4.974, 7.59, 14.136], [-4.478, 5.654, 14.12], [-7.976, 6.704, 14.166], [-3.985, 3.96, 15.306], [-7.553, 11.61, 15.33], [-8.455, 8.464, 15.4], [-1.711, 1.808, 15.408], [-0.833, 4.884, 15.4], [-6.233, 6.236, 15.421], [1.411, 2.697, 15.484], [-5.344, 9.379, 15.524], [-3.114, 7.111, 15.525], [-7.167, 9.813, 16.037], [-2.654, 5.272, 16.024], [0.47, 6.21, 16.039], [-10.25, 8.892, 16.059], [-5.779, 4.418, 16.031], [2.726, 4.031, 16.079], [-0.394, 3.113, 16.087], [-8.024, 6.681, 16.092], [-4.93, 7.578, 16.1], [0.92, 4.432, 16.76], [0.017, 1.319, 16.767], [-1.345, 6.618, 16.681], [-2.217, 3.494, 16.71], [-3.566, 8.877, 16.734], [-4.46, 5.746, 16.687], [-9.842, 7.092, 16.716], [-6.731, 8.018, 16.743], [-8.954, 10.231, 16.723], [-2.708, 5.3, 17.996], [0.431, 6.192, 18.022], [-4.942, 7.544, 18.057], [-5.842, 4.41, 18.006], [-7.172, 9.766, 18.02], [-8.063, 6.647, 18.057], [2.658, 3.992, 18.06], [-10.292, 8.889, 18.04], [-0.445, 3.091, 18.06], [-4.518, 5.728, 18.653], [-1.389, 6.616, 18.633], [-6.751, 7.972, 18.699], [-3.626, 8.859, 18.69], [-8.973, 10.205, 18.677], [-9.873, 7.075, 18.672], [0.857, 4.413, 18.72], [-0.043, 1.292, 18.725], [-2.266, 3.502, 18.672], [-0.957, 4.83, 19.321], [-1.84, 1.72, 19.394], [-3.19, 7.043, 19.294], [-4.087, 3.916, 19.268], [-5.429, 9.293, 19.341], [-6.316, 6.155, 19.334], [-7.655, 11.515, 19.335], [-8.564, 8.394, 19.32], [1.282, 2.605, 19.379], [-4.58, 5.702, 20.606], [-1.45, 6.606, 20.594], [-6.798, 7.961, 20.658], [-3.667, 8.849, 20.645], [-9.036, 10.166, 20.638], [-9.934, 7.039, 20.633], [0.841, 4.418, 20.691], [-0.057, 1.275, 20.686], [-2.285, 3.479, 20.634]]}, "structure_relaxed_in_r2scan": {"lattice_angstrom": [[4.013, 4.013, 0.0], [-12.04, 8.027, 0.0], [3.262, -2.565, 38.651]], "species": ["Nb", "Nb", "Nb", "Nb", "Nb", "Nb", "Nb", "Nb", "Nb", "H", "H", "H", "H", "H", "H", "H", "H", "H", "H", "H", "H", "H", "H", "H", "H", "H", "H", "Nb", "Nb", "Nb", "Nb", "Nb", "Nb", "Nb", "Nb", "Nb", "H", "H", "H", "H", "H", "H", "Ge", "Ge", "Ge", "Ge", "Ge", "Ge", "Ge", "Ge", "Ge", "Ge", "Ge", "Ge", "Ge", "Ge", "Ge", "Ge", "Ge", "Ge", "Ge", "Ge", "Ge", "Ge", "Ge", "Ge", "Ge", "Ge", "Ge", "Ge", "Ge", "Ge", "Ge", "Ge", "Ge", "Ge", "Ge", "Ge", "Ge", "Ge", "Ge", "Ge", "Ge", "Ge", "Ge", "Ge", "Ge", "Ge", "Ge", "Ge", "Ge", "Ge", "Ge", "Ge", "Ge", "Ge", "Ge", "Ge", "Ge", "Ge", "Ge", "Ge", "Ge", "Ge", "Ge", "Ge", "Ge", "Ge", "Ge", "Ge", "Ge", "Ge", "Ge", "Ge", "Ge", "Ge", "Ge", "Ge", "Ge", "Ge", "Ge", "Ge", "Ge", "Ge", "Ge", "Ge", "Ge", "Ge", "Ge", "Ge", "Ge", "Ge", "H", "H", "H", "H", "H", "H", "H", "Nb", "Nb", "Nb", "Nb", "Nb", "Nb", "Nb", "Nb", "Nb", "H", "H", "H", "H", "H", "H", "H", "H", "H", "H", "H", "H", "H", "H", "H", "H", "H", "H", "H", "Nb", "Nb", "Nb", "Nb", "Nb", "Nb", "Nb", "Nb", "Nb", "H", "H", "H", "H", "H", "H", "H", "H", "H", "H", "H", "H", "H", "H", "H", "H", "H", "H", "Nb", "Nb", "Nb", "Nb", "Nb", "Nb", "Nb", "Nb", "Nb", "H", "H", "H", "H", "H", "H", "H", "H", "H", "H", "H", "H", "H", "H", "H", "H", "H", "H"], "cartesian_positions_angstrom": [[-7.241, 6.556, -17.421], [0.304, 2.971, -17.371], [-6.375, 9.684, -17.409], [-4.125, 7.444, -17.396], [-2.821, 2.075, -17.359], [3.434, 3.854, -17.322], [-9.485, 8.78, -17.35], [-1.902, 5.217, -17.333], [-5.014, 4.313, -17.339], [-9.035, 6.97, -16.822], [-1.498, 3.403, -16.764], [-6.834, 4.749, -16.776], [-5.93, 7.885, -16.798], [1.618, 4.284, -16.721], [0.733, 1.17, -16.729], [-3.706, 5.65, -16.678], [-8.158, 10.088, -16.647], [-0.58, 6.528, -16.652], [-4.101, 7.474, -15.478], [-7.191, 6.602, -15.47], [3.438, 3.822, -15.416], [0.292, 2.98, -15.431], [-2.782, 2.079, -15.379], [-9.446, 8.885, -15.388], [-6.338, 9.738, -15.427], [-1.893, 5.293, -15.338], [-4.942, 4.311, -15.368], [-8.992, 7.083, -14.923], [-1.517, 3.477, -14.838], [-6.793, 4.758, -14.856], [0.748, 1.123, -14.815], [1.632, 4.256, -14.756], [-5.899, 7.927, -14.845], [-0.519, 6.531, -14.716], [-3.714, 5.704, -14.744], [-8.085, 10.104, -14.675], [-4.584, 9.34, -14.349], [-1.096, 1.688, -14.231], [-10.704, 7.442, -14.056], [2.029, 2.432, -14.115], [-2.295, 7.022, -14.063], [-5.551, 6.09, -14.106], [-7.588, 8.07, -12.81], [-0.098, 4.074, -12.684], [-4.333, 7.993, -12.645], [-3.199, 3.928, -12.784], [3.286, 4.083, -12.614], [-8.041, 10.061, -11.402], [-3.923, 5.935, -11.399], [0.014, 2.038, -11.302], [-8.03, 6.082, -11.386], [0.007, 6.099, -11.327], [-5.988, 5.94, -9.997], [-6.026, 10.119, -9.957], [-10.012, 9.948, -9.923], [-1.995, 2.003, -9.891], [-1.989, 6.095, -9.901], [-6.003, 8.022, -8.623], [2.006, 3.974, -8.527], [-2.002, 4.042, -8.515], [-10.038, 8.015, -8.446], [-6.038, 4.038, -8.458], [-7.987, 8.015, -7.118], [-4.05, 8.042, -7.1], [0.003, 4.008, -7.096], [3.994, 4.01, -7.074], [-4.005, 4.032, -7.085], [-0.007, 2.008, -5.669], [-8.026, 6.026, -5.676], [-8.021, 10.019, -5.68], [0.006, 6.023, -5.681], [-4.019, 6.034, -5.674], [-6.02, 10.033, -4.257], [-2.007, 6.02, -4.257], [-6.02, 6.02, -4.257], [2.007, 2.007, -4.257], [-2.007, 2.007, -4.257], [-10.033, 8.027, -2.838], [-2.007, 8.027, -2.838], [-6.02, 8.027, -2.838], [2.007, 4.013, -2.838], [-2.007, 4.013, -2.838], [-4.013, 8.027, -1.419], [0.0, 4.013, -1.419], [-4.013, 4.013, -1.419], [-8.027, 8.027, -1.419], [4.013, 4.013, -1.419], [-8.027, 6.02, 0.0], [0.0, 6.02, 0.0], [-4.013, 6.02, 0.0], [-8.027, 10.033, 0.0], [0.0, 2.007, 0.0], [-2.007, 6.02, 1.419], [2.007, 2.007, 1.419], [-2.007, 2.007, 1.419], [-6.02, 6.02, 1.419], [-6.02, 10.033, 1.419], [-2.007, 8.027, 2.838], [2.007, 4.013, 2.838], [-2.007, 4.013, 2.838], [-6.02, 8.027, 2.838], [-10.033, 8.027, 2.838], [0.0, 4.013, 4.257], [-8.027, 8.027, 4.257], [4.013, 4.013, 4.257], [-4.013, 4.013, 4.257], [-4.013, 8.027, 4.257], [0.018, 6.016, 5.658], [-8.05, 10.027, 5.676], [-0.016, 2.014, 5.68], [-4.062, 6.031, 5.689], [-8.013, 6.014, 5.684], [-2.007, 6.011, 7.014], [-6.025, 10.019, 7.061], [-10.06, 10.016, 7.106], [-2.015, 2.042, 7.121], [-6.053, 6.033, 7.188], [1.975, 4.022, 8.498], [-1.976, 7.932, 8.485], [-10.084, 7.972, 8.504], [-6.068, 8.104, 8.591], [-2.039, 4.095, 8.517], [-3.965, 7.934, 9.88], [-8.065, 11.974, 9.955], [-0.032, 3.994, 9.909], [-8.158, 8.13, 10.008], [-4.021, 3.996, 9.983], [-7.763, 6.011, 11.181], [0.634, 5.975, 11.255], [0.036, 1.972, 11.314], [-8.876, 10.145, 11.449], [-4.457, 6.011, 11.373], [-5.358, 9.551, 11.626], [-2.065, 3.623, 12.751], [-1.418, 6.635, 12.74], [-6.582, 8.042, 12.813], [-9.783, 7.197, 12.82], [1.04, 4.366, 12.856], [-3.546, 8.729, 12.939], [-4.02, 3.98, 13.343], [-7.596, 11.631, 13.38], [-6.25, 6.142, 13.418], [-1.691, 1.801, 13.387], [-8.394, 8.471, 13.491], [-0.802, 4.936, 13.481], [1.438, 2.594, 13.484], [-5.318, 9.383, 13.514], [-3.182, 6.967, 13.559], [-5.854, 4.277, 14.029], [-2.601, 5.17, 14.031], [-7.15, 9.861, 14.066], [-10.228, 8.832, 14.045], [2.693, 3.99, 14.047], [-0.362, 3.071, 14.095], [0.526, 6.244, 14.075], [-4.995, 7.553, 14.082], [-4.496, 5.666, 14.064], [-7.997, 6.656, 14.124], [-3.968, 3.971, 15.309], [-7.537, 11.597, 15.322], [-8.432, 8.452, 15.403], [-1.7, 1.786, 15.363], [-0.809, 4.878, 15.395], [-6.226, 6.191, 15.404], [1.412, 2.667, 15.419], [-5.339, 9.339, 15.465], [-3.113, 7.095, 15.468], [-7.142, 9.786, 16.022], [-2.637, 5.29, 16.005], [0.498, 6.199, 15.99], [-10.237, 8.886, 16.019], [-5.78, 4.383, 16.018], [2.729, 3.994, 16.022], [-0.388, 3.082, 16.046], [-8.021, 6.628, 16.041], [-4.915, 7.526, 16.046], [0.924, 4.407, 16.699], [0.017, 1.281, 16.696], [-1.313, 6.6, 16.663], [-2.202, 3.494, 16.667], [-3.572, 8.83, 16.686], [-4.449, 5.704, 16.661], [-9.829, 7.083, 16.683], [-6.726, 7.974, 16.69], [-8.938, 10.208, 16.693], [-2.63, 5.329, 17.983], [0.503, 6.209, 17.986], [-4.878, 7.56, 18.016], [-5.771, 4.43, 17.991], [-7.104, 9.781, 18.002], [-8.006, 6.663, 18.019], [2.729, 3.994, 18.003], [-10.215, 8.901, 18.0], [-0.384, 3.105, 18.016], [-4.438, 5.756, 18.646], [-1.31, 6.645, 18.636], [-6.678, 7.981, 18.666], [-3.554, 8.875, 18.662], [-8.897, 10.214, 18.668], [-9.809, 7.098, 18.667], [0.937, 4.414, 18.674], [0.032, 1.301, 18.67], [-2.192, 3.528, 18.653], [-0.882, 4.849, 19.294], [-1.777, 1.731, 19.334], [-3.111, 7.072, 19.283], [-4.008, 3.949, 19.271], [-5.365, 9.308, 19.334], [-6.247, 6.171, 19.32], [-7.59, 11.536, 19.326], [-8.488, 8.404, 19.315], [1.345, 2.612, 19.342], [-4.43, 5.796, 20.613], [-1.301, 6.681, 20.601], [-6.663, 8.012, 20.654], [-3.544, 8.923, 20.631], [-8.894, 10.238, 20.643], [-9.79, 7.101, 20.639], [0.952, 4.445, 20.652], [0.049, 1.328, 20.652], [-2.164, 3.54, 20.622]]}}, {"contact_face": "(111)", "contact_strains_percent": [4.6, -6.2], "area_angstrom2": 96.6, "formula": "H103Ge108Nb55", "electron_barrier_eV": 0.5, "hole_barrier_eV": 0.15, "interface_energy_J_per_m2": 1.18, "k_mesh": [4, 2, 1], "largest_force_eV_per_angstrom": 0.096, "relaxation_settled": true, "thickest_mixed_layer_angstrom": 0.0, "contact_atoms": 158, "contact_atoms_over_3.6_angstrom_from_the_semiconductors": 100, "structure_from_the_learned_potential": {"lattice_angstrom": [[8.027, 0.0, 0.0], [0.0, 12.04, 0.0], [4.238, -0.242, 38.821]], "species": ["H", "H", "H", "H", "H", "H", "H", "H", "H", "H", "H", "H", "H", "H", "H", "H", "H", "H", "H", "H", "H", "H", "Nb", "Nb", "Nb", "Nb", "Nb", "Nb", "Nb", "Nb", "Nb", "Nb", "Nb", "H", "H", "H", "H", "H", "H", "H", "Ge", "Ge", "Ge", "Ge", "Ge", "Ge", "Ge", "Ge", "Ge", "Ge", "Ge", "Ge", "Ge", "Ge", "Ge", "Ge", "Ge", "Ge", "Ge", "Ge", "Ge", "Ge", "Ge", "Ge", "Ge", "Ge", "Ge", "Ge", "Ge", "Ge", "Ge", "Ge", "Ge", "Ge", "Ge", "Ge", "Ge", "Ge", "Ge", "Ge", "Ge", "Ge", "Ge", "Ge", "Ge", "Ge", "Ge", "Ge", "Ge", "Ge", "Ge", "Ge", "Ge", "Ge", "Ge", "Ge", "Ge", "Ge", "Ge", "Ge", "Ge", "Ge", "Ge", "Ge", "Ge", "Ge", "Ge", "Ge", "Ge", "Ge", "Ge", "Ge", "Ge", "Ge", "Ge", "Ge", "Ge", "Ge", "Ge", "Ge", "Ge", "Ge", "Ge", "Ge", "Ge", "Ge", "Ge", "Ge", "Ge", "Ge", "Ge", "Ge", "Ge", "Ge", "Ge", "Ge", "Ge", "Ge", "Ge", "Ge", "Ge", "Ge", "Ge", "Ge", "Ge", "Ge", "Ge", "Ge", "H", "H", "H", "H", "H", "H", "H", "H", "Nb", "Nb", "Nb", "Nb", "Nb", "Nb", "Nb", "Nb", "Nb", "Nb", "Nb", "H", "H", "H", "H", "H", "H", "H", "H", "H", "H", "H", "H", "H", "H", "H", "H", "H", "H", "H", "H", "H", "H", "Nb", "Nb", "Nb", "Nb", "Nb", "Nb", "Nb", "Nb", "Nb", "Nb", "Nb", "H", "H", "H", "H", "H", "H", "H", "H", "H", "H", "H", "H", "H", "H", "H", "H", "H", "H", "H", "H", "H", "H", "Nb", "Nb", "Nb", "Nb", "Nb", "Nb", "Nb", "Nb", "Nb", "Nb", "Nb", "H", "H", "H", "H", "H", "H", "H", "H", "H", "H", "H", "H", "H", "H", "H", "H", "H", "H", "H", "H", "H", "H", "Nb", "Nb", "Nb", "Nb", "Nb", "Nb", "Nb", "Nb", "Nb", "Nb", "Nb"], "cartesian_positions_angstrom": [[3.154, 0.835, -15.411], [6.794, 5.214, -15.402], [4.645, 7.41, -15.384], [0.265, 11.794, -15.334], [7.561, 8.486, -15.347], [0.968, 2.996, -15.312], [3.881, 4.139, -15.304], [2.456, 9.586, -15.284], [1.722, 6.34, -15.292], [5.373, 10.662, -15.264], [6.062, 1.924, -15.251], [0.129, 6.66, -14.107], [1.0, 4.756, -14.082], [4.394, 2.364, -14.071], [5.906, 8.876, -14.062], [2.868, 7.876, -14.042], [3.785, 10.972, -14.036], [1.57, 1.233, -14.061], [7.351, 3.209, -14.046], [0.69, 9.972, -14.011], [5.194, 5.648, -14.034], [6.625, 0.136, -13.97], [3.42, 0.79, -13.457], [7.126, 5.076, -13.438], [4.654, 7.523, -13.395], [0.403, 11.835, -13.332], [7.679, 8.404, -13.327], [1.16, 3.008, -13.326], [4.018, 4.201, -13.291], [5.589, 10.634, -13.294], [1.966, 6.271, -13.302], [2.502, 9.678, -13.283], [6.115, 1.902, -13.197], [6.419, 6.968, -12.851], [1.472, 8.142, -12.728], [5.84, 3.832, -12.642], [2.194, 11.51, -12.582], [5.07, 0.316, -12.523], [2.263, 4.424, -12.522], [0.041, 4.017, -12.182], [7.893, 10.121, -11.387], [3.823, 2.378, -11.397], [0.073, 1.465, -11.327], [4.209, 9.25, -11.321], [4.092, 6.034, -11.315], [7.995, 6.551, -11.316], [2.026, 9.94, -10.109], [5.966, 2.009, -10.098], [2.021, 6.086, -9.984], [1.961, 2.035, -9.881], [6.071, 6.056, -9.864], [5.996, 10.035, -9.859], [2.078, 11.97, -8.616], [6.093, 3.98, -8.587], [5.944, 0.06, -8.566], [2.02, 8.05, -8.528], [1.949, 4.077, -8.539], [6.046, 8.037, -8.422], [8.036, 12.019, -7.206], [4.03, 4.02, -7.181], [3.999, 0.013, -7.088], [8.022, 4.011, -7.074], [4.005, 8.041, -7.078], [0.041, 8.039, -7.07], [4.005, 2.037, -5.694], [4.015, 6.009, -5.696], [4.013, 10.044, -5.667], [0.009, 1.968, -5.704], [0.0, 6.026, -5.666], [0.002, 10.059, -5.688], [6.02, 10.033, -4.257], [6.02, 2.007, -4.257], [6.02, 6.02, -4.257], [2.007, 10.033, -4.257], [2.007, 2.007, -4.257], [2.007, 6.02, -4.257], [6.02, 12.04, -2.838], [6.02, 4.013, -2.838], [6.02, 8.027, -2.838], [2.007, 12.04, -2.838], [2.007, 4.013, -2.838], [2.007, 8.027, -2.838], [0.0, 8.027, -1.419], [0.0, 0.0, -1.419], [0.0, 4.013, -1.419], [4.013, 8.027, -1.419], [4.013, 0.0, -1.419], [4.013, 4.013, -1.419], [0.0, 10.033, 0.0], [0.0, 2.007, 0.0], [0.0, 6.02, 0.0], [4.013, 10.033, 0.0], [4.013, 2.007, 0.0], [4.013, 6.02, 0.0], [2.007, 6.02, 1.419], [2.007, 10.033, 1.419], [2.007, 2.007, 1.419], [6.02, 6.02, 1.419], [6.02, 10.033, 1.419], [6.02, 2.007, 1.419], [2.007, 8.027, 2.838], [2.007, 12.04, 2.838], [2.007, 4.013, 2.838], [6.02, 8.027, 2.838], [6.02, 12.04, 2.838], [6.02, 4.013, 2.838], [4.013, 4.013, 4.257], [4.013, 8.027, 4.257], [4.013, 0.0, 4.257], [8.027, 4.013, 4.257], [8.027, 8.027, 4.257], [8.027, 0.0, 4.257], [4.014, 6.009, 5.678], [4.0, 10.038, 5.684], [4.011, 2.009, 5.689], [8.018, 6.016, 5.673], [8.034, 10.034, 5.678], [8.021, 2.011, 5.7], [6.02, 10.026, 7.081], [1.998, 6.007, 7.084], [6.019, 5.991, 7.106], [2.01, 1.972, 7.13], [6.006, 2.054, 7.132], [1.997, 10.038, 7.131], [5.986, 0.007, 8.48], [5.997, 8.006, 8.484], [2.02, 4.004, 8.514], [2.02, 8.001, 8.512], [1.974, 12.026, 8.616], [6.034, 4.043, 8.633], [8.005, 7.972, 9.864], [4.025, 8.024, 9.94], [7.908, 0.03, 9.982], [4.053, 11.994, 9.973], [0.089, 3.954, 10.019], [3.96, 4.119, 10.01], [7.886, 9.982, 11.245], [4.033, 2.035, 11.278], [0.114, 6.003, 11.365], [3.952, 9.977, 11.415], [-0.024, 1.979, 11.524], [4.094, 6.124, 11.518], [1.809, 10.057, 12.653], [6.017, 9.467, 12.761], [2.13, 1.626, 12.749], [1.978, 6.797, 12.782], [5.886, 2.398, 12.839], [6.222, 5.893, 12.86], [3.852, 0.084, 13.637], [6.128, 11.861, 13.733], [3.939, 4.507, 14.056], [1.067, 3.658, 13.995], [0.436, 0.219, 14.134], [7.825, 8.98, 14.244], [4.734, 7.808, 14.327], [2.828, 9.974, 14.49], [2.31, 11.865, 14.682], [8.011, 2.101, 14.664], [7.253, 10.872, 14.846], [0.55, 5.393, 14.744], [1.577, 8.519, 14.841], [6.547, 7.56, 14.846], [5.717, 4.178, 14.811], [3.601, 6.316, 14.848], [5.074, 0.877, 14.892], [2.747, 3.141, 14.867], [4.567, 9.621, 15.074], [7.534, 3.861, 15.448], [1.078, 10.395, 15.554], [0.332, 7.156, 15.53], [4.578, 2.694, 15.544], [1.73, 1.585, 15.495], [5.456, 6.021, 15.541], [2.336, 4.972, 15.516], [6.92, 0.66, 15.545], [4.031, 11.441, 15.631], [3.314, 8.116, 15.63], [6.358, 9.339, 15.696], [0.075, 2.035, 16.711], [2.292, 11.855, 16.789], [0.785, 5.334, 16.736], [7.411, 10.804, 16.852], [3.722, 6.405, 16.833], [1.561, 8.603, 16.866], [6.643, 7.534, 16.88], [5.884, 4.224, 16.824], [5.189, 0.939, 16.886], [3.002, 3.127, 16.847], [4.47, 9.685, 17.006], [7.695, 3.844, 17.422], [4.771, 2.751, 17.517], [1.851, 1.648, 17.45], [0.396, 7.12, 17.499], [5.505, 6.041, 17.506], [2.568, 4.943, 17.478], [1.158, 10.416, 17.535], [6.28, 9.35, 17.614], [3.327, 8.201, 17.566], [6.994, 0.581, 17.502], [4.043, 11.513, 17.578], [0.741, 0.191, 18.192], [5.855, 11.175, 18.246], [2.927, 10.022, 18.245], [1.442, 3.458, 18.147], [6.577, 2.387, 18.178], [3.627, 1.297, 18.197], [2.174, 6.734, 18.187], [7.299, 5.64, 18.171], [4.359, 4.569, 18.191], [8.071, 8.937, 18.223], [5.123, 7.849, 18.239], [7.782, 3.871, 19.43], [4.871, 2.783, 19.486], [1.95, 1.687, 19.446], [0.486, 7.162, 19.482], [5.598, 6.064, 19.491], [2.689, 4.958, 19.46], [1.242, 10.45, 19.514], [6.334, 9.356, 19.574], [3.419, 8.256, 19.539], [7.069, 0.594, 19.486], [4.152, 11.544, 19.545], [7.384, 5.681, 20.144], [4.467, 4.592, 20.156], [1.538, 3.499, 20.118], [8.134, 8.981, 20.182], [5.203, 7.874, 20.198], [2.27, 6.77, 20.148], [0.827, 0.224, 20.166], [5.936, 11.175, 20.198], [3.019, 10.077, 20.201], [6.656, 2.413, 20.147], [3.726, 1.324, 20.155], [0.411, 2.038, 20.822], [5.515, 0.951, 20.822], [2.604, 11.897, 20.881], [1.14, 5.304, 20.818], [6.255, 4.221, 20.869], [3.316, 3.138, 20.832], [1.89, 8.586, 20.829], [7.0, 7.493, 20.851], [4.053, 6.395, 20.822], [7.726, 10.797, 20.854], [4.805, 9.696, 20.875], [7.455, 5.72, 22.118], [4.557, 4.603, 22.134], [1.636, 3.538, 22.098], [8.228, 8.994, 22.147], [5.3, 7.914, 22.16], [2.373, 6.812, 22.11], [0.918, 0.253, 22.141], [6.039, 11.198, 22.155], [3.133, 10.129, 22.167], [6.742, 2.468, 22.128], [3.812, 1.327, 22.132], [7.078, 7.539, 22.832], [4.164, 6.431, 22.789], [1.226, 5.352, 22.793], [7.83, 10.796, 22.828], [4.912, 9.728, 22.85], [2.005, 8.645, 22.798], [0.508, 2.082, 22.804], [5.612, 0.984, 22.783], [2.688, 11.919, 22.876], [6.328, 4.269, 22.896], [3.405, 3.125, 22.814]]}, "structure_relaxed_in_r2scan": {"lattice_angstrom": [[8.027, 0.0, 0.0], [0.0, 12.04, 0.0], [3.858, -0.317, 38.828]], "species": ["H", "H", "H", "H", "H", "H", "H", "H", "H", "H", "H", "H", "H", "H", "H", "H", "H", "H", "H", "H", "H", "H", "Nb", "Nb", "Nb", "Nb", "Nb", "Nb", "Nb", "Nb", "Nb", "Nb", "Nb", "H", "H", "H", "H", "H", "H", "H", "Ge", "Ge", "Ge", "Ge", "Ge", "Ge", "Ge", "Ge", "Ge", "Ge", "Ge", "Ge", "Ge", "Ge", "Ge", "Ge", "Ge", "Ge", "Ge", "Ge", "Ge", "Ge", "Ge", "Ge", "Ge", "Ge", "Ge", "Ge", "Ge", "Ge", "Ge", "Ge", "Ge", "Ge", "Ge", "Ge", "Ge", "Ge", "Ge", "Ge", "Ge", "Ge", "Ge", "Ge", "Ge", "Ge", "Ge", "Ge", "Ge", "Ge", "Ge", "Ge", "Ge", "Ge", "Ge", "Ge", "Ge", "Ge", "Ge", "Ge", "Ge", "Ge", "Ge", "Ge", "Ge", "Ge", "Ge", "Ge", "Ge", "Ge", "Ge", "Ge", "Ge", "Ge", "Ge", "Ge", "Ge", "Ge", "Ge", "Ge", "Ge", "Ge", "Ge", "Ge", "Ge", "Ge", "Ge", "Ge", "Ge", "Ge", "Ge", "Ge", "Ge", "Ge", "Ge", "Ge", "Ge", "Ge", "Ge", "Ge", "Ge", "Ge", "Ge", "Ge", "Ge", "Ge", "Ge", "Ge", "H", "H", "H", "H", "H", "H", "H", "H", "Nb", "Nb", "Nb", "Nb", "Nb", "Nb", "Nb", "Nb", "Nb", "Nb", "Nb", "H", "H", "H", "H", "H", "H", "H", "H", "H", "H", "H", "H", "H", "H", "H", "H", "H", "H", "H", "H", "H", "H", "Nb", "Nb", "Nb", "Nb", "Nb", "Nb", "Nb", "Nb", "Nb", "Nb", "Nb", "H", "H", "H", "H", "H", "H", "H", "H", "H", "H", "H", "H", "H", "H", "H", "H", "H", "H", "H", "H", "H", "H", "Nb", "Nb", "Nb", "Nb", "Nb", "Nb", "Nb", "Nb", "Nb", "Nb", "Nb", "H", "H", "H", "H", "H", "H", "H", "H", "H", "H", "H", "H", "H", "H", "H", "H", "H", "H", "H", "H", "H", "H", "Nb", "Nb", "Nb", "Nb", "Nb", "Nb", "Nb", "Nb", "Nb", "Nb", "Nb"], "cartesian_positions_angstrom": [[3.234, 0.87, -15.405], [6.875, 5.222, -15.39], [4.696, 7.428, -15.38], [0.294, 11.81, -15.329], [7.628, 8.491, -15.349], [1.044, 2.999, -15.282], [3.969, 4.175, -15.304], [2.516, 9.62, -15.32], [1.802, 6.332, -15.278], [5.42, 10.661, -15.263], [6.111, 1.946, -15.19], [0.054, 6.652, -14.1], [0.848, 4.791, -14.067], [4.347, 2.414, -14.067], [5.856, 8.862, -14.048], [2.859, 7.829, -14.032], [3.744, 11.028, -14.044], [1.484, 1.252, -14.033], [7.261, 3.214, -14.019], [0.665, 9.953, -14.065], [5.129, 5.662, -14.075], [6.569, 0.104, -13.92], [3.335, 0.842, -13.503], [6.976, 5.094, -13.468], [4.626, 7.488, -13.437], [0.35, 11.793, -13.377], [7.624, 8.402, -13.369], [1.085, 3.067, -13.358], [3.953, 4.248, -13.346], [5.492, 10.616, -13.33], [1.83, 6.28, -13.332], [2.48, 9.672, -13.388], [6.024, 1.863, -13.195], [6.363, 6.989, -12.821], [1.411, 8.18, -12.742], [5.713, 3.837, -12.644], [2.14, 11.517, -12.627], [4.943, 0.287, -12.518], [2.228, 4.469, -12.563], [-0.087, 4.008, -12.191], [7.924, 10.104, -11.352], [3.839, 2.465, -11.397], [0.045, 1.373, -11.381], [4.159, 9.205, -11.386], [4.055, 6.052, -11.295], [7.948, 6.59, -11.3], [2.042, 9.924, -10.062], [5.973, 1.986, -10.089], [1.969, 6.082, -9.962], [1.942, 2.004, -9.933], [6.03, 6.038, -9.851], [5.956, 10.015, -9.898], [2.074, 11.966, -8.606], [6.1, 3.958, -8.577], [5.922, 0.03, -8.57], [2.017, 8.035, -8.492], [1.945, 4.038, -8.556], [6.04, 8.03, -8.434], [8.021, 12.012, -7.213], [4.024, 4.011, -7.187], [3.991, 0.015, -7.074], [8.029, 4.001, -7.068], [4.012, 8.036, -7.066], [0.025, 8.041, -7.058], [4.003, 2.038, -5.69], [4.019, 5.998, -5.696], [4.011, 10.042, -5.664], [0.011, 1.961, -5.704], [-0.002, 6.018, -5.666], [0.001, 10.063, -5.685], [6.02, 10.033, -4.257], [6.02, 2.007, -4.257], [6.02, 6.02, -4.257], [2.007, 10.033, -4.257], [2.007, 2.007, -4.257], [2.007, 6.02, -4.257], [6.02, 12.04, -2.838], [6.02, 4.013, -2.838], [6.02, 8.027, -2.838], [2.007, 12.04, -2.838], [2.007, 4.013, -2.838], [2.007, 8.027, -2.838], [0.0, 8.027, -1.419], [0.0, 0.0, -1.419], [0.0, 4.013, -1.419], [4.013, 8.027, -1.419], [4.013, 0.0, -1.419], [4.013, 4.013, -1.419], [0.0, 10.033, 0.0], [0.0, 2.007, 0.0], [0.0, 6.02, 0.0], [4.013, 10.033, 0.0], [4.013, 2.007, 0.0], [4.013, 6.02, 0.0], [2.007, 6.02, 1.419], [2.007, 10.033, 1.419], [2.007, 2.007, 1.419], [6.02, 6.02, 1.419], [6.02, 10.033, 1.419], [6.02, 2.007, 1.419], [2.007, 8.027, 2.838], [2.007, 12.04, 2.838], [2.007, 4.013, 2.838], [6.02, 8.027, 2.838], [6.02, 12.04, 2.838], [6.02, 4.013, 2.838], [4.013, 4.013, 4.257], [4.013, 8.027, 4.257], [4.013, 0.0, 4.257], [8.027, 4.013, 4.257], [8.027, 8.027, 4.257], [8.027, 0.0, 4.257], [4.032, 6.009, 5.673], [4.019, 10.04, 5.684], [4.029, 2.011, 5.683], [8.04, 6.018, 5.674], [8.05, 10.036, 5.678], [8.039, 2.012, 5.702], [6.042, 10.037, 7.084], [2.026, 6.015, 7.084], [6.039, 5.993, 7.101], [2.037, 1.981, 7.123], [6.022, 2.061, 7.132], [2.019, 10.056, 7.128], [6.024, 0.02, 8.482], [6.023, 8.01, 8.478], [2.057, 4.008, 8.502], [2.05, 8.018, 8.501], [2.015, 12.042, 8.615], [6.066, 4.052, 8.633], [8.039, 7.986, 9.857], [4.051, 8.048, 9.936], [7.953, 0.061, 9.981], [4.093, 12.033, 9.984], [0.135, 3.983, 10.009], [3.991, 4.116, 10.014], [7.954, 10.003, 11.222], [4.125, 2.061, 11.331], [0.136, 6.031, 11.367], [4.056, 10.006, 11.421], [0.065, 2.011, 11.516], [4.065, 6.137, 11.49], [1.886, 10.032, 12.626], [6.124, 9.464, 12.776], [2.195, 1.585, 12.773], [1.991, 6.763, 12.87], [5.998, 2.452, 12.882], [6.191, 5.874, 12.809], [3.906, 0.097, 13.685], [6.199, 11.815, 13.683], [4.064, 4.467, 14.074], [1.248, 3.7, 14.048], [0.556, 0.244, 14.139], [7.924, 8.943, 14.215], [4.811, 7.766, 14.253], [2.935, 9.936, 14.449], [2.366, 11.834, 14.729], [8.154, 2.149, 14.703], [7.369, 10.89, 14.848], [0.704, 5.407, 14.867], [1.656, 8.555, 14.885], [6.622, 7.573, 14.832], [5.827, 4.177, 14.85], [3.7, 6.31, 14.894], [5.208, 0.804, 14.917], [2.913, 3.111, 14.954], [4.629, 9.555, 15.111], [7.638, 3.882, 15.442], [1.16, 10.4, 15.55], [0.401, 7.197, 15.532], [4.739, 2.655, 15.553], [1.853, 1.565, 15.505], [5.533, 6.036, 15.55], [2.454, 4.932, 15.536], [7.046, 0.685, 15.517], [4.104, 11.415, 15.625], [3.373, 8.107, 15.625], [6.451, 9.372, 15.638], [0.091, 2.025, 16.682], [2.278, 11.848, 16.769], [0.8, 5.333, 16.787], [7.402, 10.808, 16.808], [3.721, 6.375, 16.83], [1.555, 8.591, 16.859], [6.643, 7.512, 16.826], [5.921, 4.183, 16.817], [5.18, 0.931, 16.864], [3.002, 3.095, 16.864], [4.444, 9.694, 16.994], [7.709, 3.813, 17.444], [4.773, 2.732, 17.561], [1.844, 1.625, 17.445], [0.386, 7.129, 17.506], [5.511, 6.017, 17.493], [2.573, 4.934, 17.501], [1.143, 10.403, 17.522], [6.249, 9.352, 17.538], [3.309, 8.179, 17.561], [6.969, 0.575, 17.49], [4.022, 11.521, 17.594], [0.704, 0.176, 18.172], [5.825, 11.166, 18.228], [2.895, 10.013, 18.24], [1.437, 3.446, 18.18], [6.567, 2.377, 18.178], [3.607, 1.299, 18.234], [2.147, 6.726, 18.188], [7.285, 5.633, 18.186], [4.351, 4.56, 18.203], [8.025, 8.946, 18.204], [5.101, 7.835, 18.218], [7.661, 3.835, 19.431], [4.729, 2.736, 19.505], [1.824, 1.661, 19.446], [0.352, 7.117, 19.477], [5.465, 6.019, 19.469], [2.561, 4.929, 19.468], [1.088, 10.412, 19.489], [6.184, 9.328, 19.511], [3.281, 8.23, 19.515], [6.926, 0.565, 19.462], [4.003, 11.514, 19.541], [7.234, 5.642, 20.169], [4.328, 4.547, 20.168], [1.393, 3.471, 20.158], [7.968, 8.943, 20.18], [5.05, 7.837, 20.18], [2.13, 6.745, 20.151], [0.672, 0.189, 20.159], [5.778, 11.147, 20.185], [2.859, 10.04, 20.198], [6.51, 2.376, 20.152], [3.581, 1.284, 20.194], [0.249, 2.002, 20.851], [5.363, 0.919, 20.854], [2.421, 11.858, 20.917], [0.985, 5.278, 20.833], [6.094, 4.176, 20.891], [3.16, 3.102, 20.883], [1.708, 8.559, 20.848], [6.828, 7.464, 20.864], [3.9, 6.36, 20.839], [7.552, 10.765, 20.852], [4.641, 9.667, 20.865], [7.172, 5.659, 22.149], [4.278, 4.521, 22.143], [1.363, 3.484, 22.13], [7.936, 8.938, 22.143], [5.015, 7.854, 22.144], [2.107, 6.754, 22.114], [0.62, 0.205, 22.129], [5.74, 11.141, 22.14], [2.817, 10.07, 22.168], [6.457, 2.388, 22.127], [3.515, 1.257, 22.182], [6.782, 7.492, 22.84], [3.878, 6.352, 22.796], [0.938, 5.297, 22.783], [7.517, 10.744, 22.809], [4.593, 9.669, 22.821], [1.687, 8.578, 22.806], [0.215, 2.033, 22.832], [5.306, 0.916, 22.802], [2.351, 11.868, 22.92], [6.037, 4.186, 22.888], [3.111, 3.06, 22.855]]}}, {"contact_face": "(100)", "contact_strains_percent": [-1.3, -1.3], "area_angstrom2": 80.5, "formula": "H86Ge85Nb40", "electron_barrier_eV": 0.73, "hole_barrier_eV": -0.08, "interface_energy_J_per_m2": 1.39, "rough_electron_barriers_at_the_semiconductors_upper_and_lower_faces_from_the_field_in_its_middle_eV": [0.67, 0.8], "k_mesh": [4, 4, 1], "largest_force_eV_per_angstrom": 0.1, "relaxation_settled": true, "thickest_mixed_layer_angstrom": 0.0, "contact_atoms": 126, "contact_atoms_over_3.6_angstrom_from_the_semiconductors": 81, "structure_from_the_learned_potential": {"lattice_angstrom": [[4.013, 8.027, 0.0], [-8.027, 4.013, 0.0], [3.583, 3.066, 36.623]], "species": ["H", "H", "H", "H", "H", "H", "H", "H", "H", "H", "H", "H", "H", "H", "H", "H", "Nb", "Nb", "Nb", "Nb", "Nb", "Nb", "Nb", "Nb", "H", "H", "H", "H", "H", "H", "H", "H", "H", "H", "H", "Ge", "Ge", "Ge", "Ge", "Ge", "Ge", "Ge", "Ge", "Ge", "Ge", "Ge", "Ge", "Ge", "Ge", "Ge", "Ge", "Ge", "Ge", "Ge", "Ge", "Ge", "Ge", "Ge", "Ge", "Ge", "Ge", "Ge", "Ge", "Ge", "Ge", "Ge", "Ge", "Ge", "Ge", "Ge", "Ge", "Ge", "Ge", "Ge", "Ge", "Ge", "Ge", "Ge", "Ge", "Ge", "Ge", "Ge", "Ge", "Ge", "Ge", "Ge", "Ge", "Ge", "Ge", "Ge", "Ge", "Ge", "Ge", "Ge", "Ge", "Ge", "Ge", "Ge", "Ge", "Ge", "Ge", "Ge", "Ge", "Ge", "Ge", "Ge", "Ge", "Ge", "Ge", "Ge", "Ge", "Ge", "Ge", "Ge", "Ge", "Ge", "Ge", "Ge", "Ge", "Ge", "H", "H", "H", "H", "H", "H", "H", "H", "H", "H", "H", "Nb", "Nb", "Nb", "Nb", "Nb", "Nb", "Nb", "Nb", "H", "H", "H", "H", "H", "H", "H", "H", "H", "H", "H", "H", "H", "H", "H", "H", "Nb", "Nb", "Nb", "Nb", "Nb", "Nb", "Nb", "Nb", "H", "H", "H", "H", "H", "H", "H", "H", "H", "H", "H", "H", "H", "H", "H", "H", "Nb", "Nb", "Nb", "Nb", "Nb", "Nb", "Nb", "Nb", "H", "H", "H", "H", "H", "H", "H", "H", "H", "H", "H", "H", "H", "H", "H", "H", "Nb", "Nb", "Nb", "Nb", "Nb", "Nb", "Nb", "Nb"], "cartesian_positions_angstrom": [[-3.902, 8.509, -15.005], [-3.862, 3.512, -14.897], [-2.854, 10.499, -14.923], [2.067, 5.452, -14.892], [-4.972, 6.501, -14.883], [0.079, 6.531, -14.846], [1.084, 3.524, -14.874], [0.127, 1.49, -14.874], [-1.004, 4.461, -14.844], [1.16, 8.497, -14.846], [3.126, 7.456, -14.863], [-1.822, 7.537, -14.848], [-0.838, 9.412, -14.85], [-5.922, 4.488, -14.856], [-2.938, 5.524, -14.834], [-1.896, 2.489, -14.792], [-5.337, 2.952, -13.721], [-4.373, 9.913, -13.719], [-1.328, 0.954, -13.688], [-3.421, 7.099, -13.693], [0.523, 4.994, -13.639], [-6.468, 6.034, -13.646], [-2.496, 4.018, -13.585], [-0.296, 7.982, -13.514], [-2.817, 10.325, -12.757], [-5.903, 4.469, -12.677], [2.1, 5.479, -12.692], [-4.951, 6.72, -12.677], [-1.92, 2.456, -12.671], [1.334, 8.224, -12.592], [1.035, 3.51, -12.565], [-1.915, 7.592, -12.585], [-3.932, 8.506, -12.506], [-0.963, 4.562, -12.501], [-3.964, 3.428, -12.45], [-3.613, 5.729, -11.496], [-0.214, 9.665, -11.427], [0.043, 6.311, -11.368], [0.002, 1.292, -11.323], [-4.18, 10.782, -11.239], [-5.834, 5.883, -10.14], [-2.076, 1.965, -10.035], [-2.134, 10.086, -9.933], [-1.871, 6.055, -9.855], [1.939, 6.169, -9.848], [-5.997, 7.987, -8.703], [-1.955, 3.979, -8.571], [-2.053, 8.074, -8.494], [-5.946, 4.027, -8.502], [1.939, 8.117, -8.413], [0.056, 3.962, -7.172], [-4.073, 8.019, -7.133], [-3.948, 4.018, -7.1], [0.021, 0.031, -7.11], [-0.062, 8.062, -7.037], [-0.002, 10.061, -5.649], [-4.011, 6.028, -5.684], [-4.024, 10.038, -5.702], [0.014, 2.01, -5.675], [0.002, 5.989, -5.707], [2.007, 6.02, -4.257], [-2.007, 2.007, -4.257], [-2.007, 6.02, -4.257], [-2.007, 10.033, -4.257], [-6.02, 6.02, -4.257], [2.007, 8.027, -2.838], [-2.007, 4.013, -2.838], [-2.007, 8.027, -2.838], [-6.02, 4.013, -2.838], [-6.02, 8.027, -2.838], [-4.013, 8.027, -1.419], [0.0, 0.0, -1.419], [0.0, 4.013, -1.419], [0.0, 8.027, -1.419], [-4.013, 4.013, -1.419], [-4.013, 10.033, 0.0], [0.0, 2.007, 0.0], [0.0, 6.02, 0.0], [0.0, 10.033, 0.0], [-4.013, 6.02, 0.0], [-2.007, 6.02, 1.419], [-2.007, 10.033, 1.419], [-6.02, 6.02, 1.419], [2.007, 6.02, 1.419], [-2.007, 2.007, 1.419], [-2.007, 8.027, 2.838], [-6.02, 4.013, 2.838], [-6.02, 8.027, 2.838], [2.007, 8.027, 2.838], [-2.007, 4.013, 2.838], [0.0, 4.013, 4.257], [0.0, 8.027, 4.257], [-4.013, 4.013, 4.257], [-4.013, 8.027, 4.257], [0.0, 0.0, 4.257], [0.01, 6.009, 5.692], [-0.0, 10.033, 5.696], [-4.019, 6.016, 5.664], [-4.025, 10.04, 5.687], [-0.01, 2.012, 5.68], [-2.021, 5.946, 7.077], [-6.023, 6.095, 7.085], [-2.025, 10.064, 7.107], [-1.999, 1.967, 7.134], [2.011, 6.007, 7.154], [-2.056, 7.975, 8.416], [-6.0, 4.117, 8.486], [-2.002, 3.956, 8.567], [1.96, 8.004, 8.604], [-5.994, 8.032, 8.618], [-0.138, 7.998, 9.898], [-7.992, 4.034, 9.954], [-4.045, 3.992, 9.964], [-3.934, 7.989, 10.007], [0.005, 4.032, 10.038], [-0.704, 9.972, 11.252], [-3.271, 10.071, 11.258], [-0.15, 1.979, 11.449], [-0.234, 6.11, 11.442], [-3.601, 5.933, 11.451], [2.624, 7.511, 12.528], [-2.331, 2.475, 12.55], [-6.242, 4.452, 12.572], [1.685, 5.494, 12.572], [-5.358, 6.531, 12.61], [-2.182, 7.645, 12.605], [0.66, 8.507, 12.646], [-1.486, 4.455, 12.651], [-4.23, 3.56, 12.75], [-4.304, 8.47, 12.767], [0.601, 3.638, 12.806], [-7.848, 4.02, 13.491], [-1.853, 6.056, 13.575], [1.179, 6.975, 13.654], [-2.793, 9.106, 13.669], [-3.785, 2.006, 13.712], [-4.833, 5.074, 13.716], [-0.904, 2.971, 13.724], [-5.85, 8.045, 13.783], [-3.37, 10.636, 14.81], [-0.29, 1.41, 14.839], [2.71, 7.546, 14.827], [-6.39, 4.525, 14.843], [-2.34, 7.575, 14.874], [-1.356, 4.541, 14.891], [-0.379, 6.51, 14.872], [-3.3, 5.577, 14.906], [-4.233, 8.587, 14.898], [-1.311, 9.549, 14.895], [-4.334, 3.537, 14.921], [0.704, 8.495, 14.909], [0.607, 3.503, 14.941], [-5.35, 6.542, 14.955], [1.672, 5.532, 14.938], [-2.37, 2.522, 14.986], [-6.87, 6.013, 16.004], [-5.874, 3.03, 15.968], [-2.849, 4.066, 16.032], [-1.8, 0.991, 15.997], [-4.833, 10.073, 15.977], [-3.831, 7.063, 16.017], [-0.817, 8.027, 15.984], [0.154, 5.041, 16.008], [-1.323, 9.554, 17.146], [-0.33, 6.542, 17.174], [2.677, 7.524, 17.17], [-4.357, 8.573, 17.169], [-3.35, 5.563, 17.19], [-2.328, 2.518, 17.158], [0.684, 3.53, 17.169], [-6.365, 4.515, 17.164], [-5.358, 6.55, 17.174], [-4.366, 3.522, 17.162], [-1.331, 4.542, 17.184], [-0.334, 1.521, 17.176], [-3.347, 10.568, 17.156], [-2.32, 7.557, 17.169], [0.684, 8.554, 17.162], [1.685, 5.544, 17.168], [-7.877, 4.036, 18.328], [-2.84, 9.062, 18.304], [-3.833, 2.028, 18.311], [1.167, 7.049, 18.321], [-5.848, 8.054, 18.326], [-4.86, 5.038, 18.316], [-1.832, 6.052, 18.334], [-0.822, 3.028, 18.317], [-2.336, 7.566, 19.473], [-1.271, 4.55, 19.465], [1.684, 5.553, 19.474], [-5.354, 6.54, 19.481], [-4.331, 3.538, 19.462], [0.674, 8.554, 19.477], [-0.348, 1.524, 19.493], [-3.377, 10.547, 19.457], [-6.366, 4.547, 19.465], [-1.331, 9.552, 19.448], [-2.32, 2.509, 19.467], [2.657, 7.559, 19.491], [-4.343, 8.571, 19.477], [-3.352, 5.546, 19.47], [-0.324, 6.549, 19.494], [0.678, 3.528, 19.488], [-4.859, 10.07, 20.657], [-3.84, 7.058, 20.64], [-0.84, 8.075, 20.647], [0.209, 5.04, 20.664], [-6.866, 6.034, 20.659], [-5.879, 3.018, 20.591], [-2.776, 4.04, 20.597], [-1.854, 1.03, 20.68]]}, "structure_relaxed_in_r2scan": {"lattice_angstrom": [[4.013, 8.027, 0.0], [-8.027, 4.013, 0.0], [3.592, 3.035, 36.55]], "species": ["H", "H", "H", "H", "H", "H", "H", "H", "H", "H", "H", "H", "H", "H", "H", "H", "Nb", "Nb", "Nb", "Nb", "Nb", "Nb", "Nb", "Nb", "H", "H", "H", "H", "H", "H", "H", "H", "H", "H", "H", "Ge", "Ge", "Ge", "Ge", "Ge", "Ge", "Ge", "Ge", "Ge", "Ge", "Ge", "Ge", "Ge", "Ge", "Ge", "Ge", "Ge", "Ge", "Ge", "Ge", "Ge", "Ge", "Ge", "Ge", "Ge", "Ge", "Ge", "Ge", "Ge", "Ge", "Ge", "Ge", "Ge", "Ge", "Ge", "Ge", "Ge", "Ge", "Ge", "Ge", "Ge", "Ge", "Ge", "Ge", "Ge", "Ge", "Ge", "Ge", "Ge", "Ge", "Ge", "Ge", "Ge", "Ge", "Ge", "Ge", "Ge", "Ge", "Ge", "Ge", "Ge", "Ge", "Ge", "Ge", "Ge", "Ge", "Ge", "Ge", "Ge", "Ge", "Ge", "Ge", "Ge", "Ge", "Ge", "Ge", "Ge", "Ge", "Ge", "Ge", "Ge", "Ge", "Ge", "Ge", "Ge", "H", "H", "H", "H", "H", "H", "H", "H", "H", "H", "H", "Nb", "Nb", "Nb", "Nb", "Nb", "Nb", "Nb", "Nb", "H", "H", "H", "H", "H", "H", "H", "H", "H", "H", "H", "H", "H", "H", "H", "H", "Nb", "Nb", "Nb", "Nb", "Nb", "Nb", "Nb", "Nb", "H", "H", "H", "H", "H", "H", "H", "H", "H", "H", "H", "H", "H", "H", "H", "H", "Nb", "Nb", "Nb", "Nb", "Nb", "Nb", "Nb", "Nb", "H", "H", "H", "H", "H", "H", "H", "H", "H", "H", "H", "H", "H", "H", "H", "H", "Nb", "Nb", "Nb", "Nb", "Nb", "Nb", "Nb", "Nb"], "cartesian_positions_angstrom": [[-3.92, 8.535, -14.952], [-3.878, 3.531, -14.876], [-2.892, 10.505, -14.874], [2.092, 5.49, -14.844], [-4.974, 6.515, -14.844], [0.084, 6.55, -14.802], [1.08, 3.524, -14.838], [0.118, 1.516, -14.826], [-0.969, 4.502, -14.829], [1.121, 8.523, -14.814], [3.116, 7.472, -14.769], [-1.856, 7.552, -14.807], [-0.863, 9.414, -14.813], [-5.928, 4.507, -14.832], [-2.949, 5.573, -14.817], [-1.911, 2.512, -14.814], [-5.344, 2.957, -13.776], [-4.36, 9.913, -13.682], [-1.366, 1.035, -13.719], [-3.479, 7.136, -13.687], [0.528, 5.025, -13.657], [-6.472, 6.036, -13.642], [-2.487, 4.057, -13.654], [-0.313, 8.003, -13.536], [-2.798, 10.379, -12.774], [-5.937, 4.445, -12.744], [2.084, 5.534, -12.691], [-4.992, 6.77, -12.687], [-1.869, 2.556, -12.699], [1.343, 8.166, -12.656], [0.995, 3.526, -12.585], [-1.945, 7.565, -12.622], [-3.924, 8.516, -12.475], [-0.979, 4.601, -12.574], [-3.961, 3.494, -12.572], [-3.604, 5.717, -11.495], [-0.192, 9.528, -11.379], [0.07, 6.294, -11.36], [-0.004, 1.192, -11.35], [-4.159, 10.712, -11.168], [-5.833, 5.83, -10.135], [-2.064, 1.917, -10.03], [-2.11, 10.063, -9.911], [-1.841, 6.019, -9.854], [1.95, 6.128, -9.81], [-6.005, 7.943, -8.685], [-1.964, 3.944, -8.562], [-2.044, 8.035, -8.485], [-5.95, 3.998, -8.48], [1.952, 8.082, -8.39], [0.049, 3.945, -7.161], [-4.068, 8.003, -7.126], [-3.95, 4.009, -7.087], [0.023, 0.017, -7.089], [-0.056, 8.055, -7.028], [-0.004, 10.052, -5.644], [-4.01, 6.02, -5.678], [-4.021, 10.024, -5.696], [0.013, 2.002, -5.665], [0.0, 5.98, -5.705], [2.007, 6.02, -4.257], [-2.007, 2.007, -4.257], [-2.007, 6.02, -4.257], [-2.007, 10.033, -4.257], [-6.02, 6.02, -4.257], [2.007, 8.027, -2.838], [-2.007, 4.013, -2.838], [-2.007, 8.027, -2.838], [-6.02, 4.013, -2.838], [-6.02, 8.027, -2.838], [-4.013, 8.027, -1.419], [0.0, 0.0, -1.419], [0.0, 4.013, -1.419], [0.0, 8.027, -1.419], [-4.013, 4.013, -1.419], [-4.013, 10.033, 0.0], [0.0, 2.007, 0.0], [0.0, 6.02, 0.0], [0.0, 10.033, 0.0], [-4.013, 6.02, 0.0], [-2.007, 6.02, 1.419], [-2.007, 10.033, 1.419], [-6.02, 6.02, 1.419], [2.007, 6.02, 1.419], [-2.007, 2.007, 1.419], [-2.007, 8.027, 2.838], [-6.02, 4.013, 2.838], [-6.02, 8.027, 2.838], [2.007, 8.027, 2.838], [-2.007, 4.013, 2.838], [0.0, 4.013, 4.257], [0.0, 8.027, 4.257], [-4.013, 4.013, 4.257], [-4.013, 8.027, 4.257], [0.0, 0.0, 4.257], [0.024, 6.017, 5.693], [0.004, 10.032, 5.699], [-4.015, 6.02, 5.658], [-4.015, 10.043, 5.682], [0.002, 2.012, 5.668], [-2.014, 5.978, 7.058], [-6.018, 6.104, 7.075], [-2.022, 10.063, 7.107], [-1.976, 1.98, 7.117], [2.033, 6.02, 7.158], [-2.052, 7.988, 8.426], [-5.972, 4.124, 8.469], [-1.99, 3.984, 8.52], [1.995, 8.026, 8.604], [-5.966, 8.04, 8.614], [-0.109, 8.026, 9.876], [-7.931, 4.037, 9.972], [-4.014, 4.005, 9.924], [-3.919, 7.973, 10.036], [0.006, 4.137, 9.997], [-0.644, 9.998, 11.225], [-3.198, 10.077, 11.285], [-0.203, 2.072, 11.424], [-0.223, 6.173, 11.463], [-3.599, 5.898, 11.471], [2.562, 7.483, 12.534], [-2.315, 2.419, 12.62], [-6.318, 4.577, 12.572], [1.638, 5.451, 12.693], [-5.319, 6.575, 12.724], [-2.222, 7.664, 12.674], [0.574, 8.481, 12.706], [-1.428, 4.429, 12.71], [-4.255, 3.566, 12.768], [-4.387, 8.532, 12.78], [0.696, 3.462, 12.815], [-7.889, 3.987, 13.507], [-1.862, 6.052, 13.607], [1.152, 6.973, 13.698], [-2.873, 9.125, 13.731], [-3.823, 2.006, 13.734], [-4.862, 5.062, 13.744], [-0.862, 2.939, 13.766], [-5.833, 8.04, 13.873], [-3.391, 10.648, 14.807], [-0.294, 1.394, 14.804], [2.692, 7.531, 14.802], [-6.411, 4.509, 14.804], [-2.353, 7.546, 14.853], [-1.353, 4.542, 14.861], [-0.391, 6.514, 14.833], [-3.316, 5.553, 14.85], [-4.268, 8.584, 14.923], [-1.339, 9.546, 14.841], [-4.346, 3.538, 14.893], [0.68, 8.503, 14.88], [0.623, 3.49, 14.943], [-5.348, 6.51, 14.944], [1.653, 5.551, 14.931], [-2.366, 2.517, 14.914], [-6.869, 6.0, 16.003], [-5.87, 3.022, 15.96], [-2.849, 4.05, 16.016], [-1.808, 1.002, 15.974], [-4.848, 10.061, 15.998], [-3.859, 7.046, 16.02], [-0.832, 8.037, 15.983], [0.154, 5.033, 16.0], [-1.33, 9.554, 17.125], [-0.329, 6.549, 17.142], [2.674, 7.538, 17.139], [-4.367, 8.554, 17.161], [-3.361, 5.541, 17.153], [-2.333, 2.515, 17.128], [0.679, 3.522, 17.148], [-6.362, 4.502, 17.136], [-5.369, 6.543, 17.161], [-4.363, 3.513, 17.131], [-1.341, 4.532, 17.151], [-0.342, 1.507, 17.144], [-3.338, 10.554, 17.129], [-2.334, 7.551, 17.134], [0.679, 8.55, 17.126], [1.669, 5.528, 17.153], [-7.868, 4.022, 18.292], [-2.839, 9.046, 18.279], [-3.837, 2.021, 18.285], [1.168, 7.046, 18.29], [-5.858, 8.043, 18.319], [-4.858, 5.026, 18.285], [-1.844, 6.044, 18.284], [-0.834, 3.019, 18.284], [-2.353, 7.546, 19.445], [-1.3, 4.545, 19.421], [1.665, 5.555, 19.446], [-5.344, 6.533, 19.454], [-4.339, 3.528, 19.423], [0.673, 8.545, 19.447], [-0.332, 1.517, 19.452], [-3.37, 10.536, 19.425], [-6.363, 4.536, 19.435], [-1.333, 9.543, 19.417], [-2.327, 2.509, 19.432], [2.661, 7.554, 19.453], [-4.337, 8.543, 19.45], [-3.353, 5.544, 19.435], [-0.332, 6.546, 19.439], [0.659, 3.514, 19.459], [-4.858, 10.048, 20.589], [-3.843, 7.043, 20.62], [-0.845, 8.055, 20.589], [0.176, 5.046, 20.598], [-6.847, 6.028, 20.602], [-5.871, 3.01, 20.542], [-2.798, 4.03, 20.544], [-1.85, 1.03, 20.612]]}}, {"contact_face": "(111)", "contact_strains_percent": [5.9, 1.9], "area_angstrom2": 48.3, "formula": "H58Ge45Nb30", "electron_barrier_eV": 0.45, "hole_barrier_eV": 0.21, "interface_energy_J_per_m2": 1.12, "rough_electron_barriers_at_the_semiconductors_upper_and_lower_faces_from_the_field_in_its_middle_eV": [0.39, 0.5], "k_mesh": [6, 4, 1], "largest_force_eV_per_angstrom": 0.049, "relaxation_settled": true, "thickest_mixed_layer_angstrom": 0.0, "contact_atoms": 88, "contact_atoms_over_3.6_angstrom_from_the_semiconductors": 60, "structure_from_the_learned_potential": {"lattice_angstrom": [[4.013, 4.013, 0.0], [-8.027, 4.013, 0.0], [1.056, 0.785, 36.165]], "species": ["Nb", "Nb", "Nb", "Nb", "Nb", "H", "H", "H", "H", "H", "H", "H", "H", "H", "H", "Nb", "Nb", "Nb", "Nb", "Nb", "H", "H", "H", "Ge", "Ge", "Ge", "Ge", "Ge", "Ge", "Ge", "Ge", "Ge", "Ge", "Ge", "Ge", "Ge", "Ge", "Ge", "Ge", "Ge", "Ge", "Ge", "Ge", "Ge", "Ge", "Ge", "Ge", "Ge", "Ge", "Ge", "Ge", "Ge", "Ge", "Ge", "Ge", "Ge", "Ge", "Ge", "Ge", "Ge", "Ge", "Ge", "Ge", "Ge", "Ge", "Ge", "Ge", "H", "Ge", "H", "H", "H", "H", "Nb", "Nb", "Nb", "Nb", "Nb", "H", "H", "H", "H", "H", "H", "H", "H", "H", "H", "Nb", "Nb", "Nb", "Nb", "Nb", "H", "H", "H", "H", "H", "H", "H", "H", "H", "H", "Nb", "Nb", "Nb", "Nb", "Nb", "H", "H", "H", "H", "H", "H", "H", "H", "H", "H", "Nb", "Nb", "Nb", "Nb", "Nb", "H", "H", "H", "H", "H", "H", "H", "H", "H", "H"], "cartesian_positions_angstrom": [[-5.723, 4.834, -14.345], [-2.485, 5.635, -14.32], [3.081, 4.019, -14.323], [-0.118, 3.255, -14.25], [-3.276, 2.449, -14.218], [0.44, 1.366, -13.859], [-4.366, 6.181, -13.812], [-5.15, 2.986, -13.786], [1.261, 4.601, -13.711], [-1.943, 3.813, -13.652], [-2.454, 5.662, -12.417], [-5.696, 4.9, -12.398], [3.122, 4.013, -12.357], [-0.1, 3.286, -12.29], [-3.188, 2.434, -12.267], [0.419, 1.439, -11.914], [-4.291, 6.212, -11.829], [-5.096, 3.012, -11.858], [1.332, 4.57, -11.772], [-1.915, 3.852, -11.647], [-7.001, 3.637, -11.504], [-3.824, 4.339, -11.22], [-0.477, 5.183, -11.237], [1.96, 2.109, -9.906], [-1.299, 1.92, -9.908], [-2.562, 6.06, -9.813], [-1.969, 3.986, -8.61], [-5.994, 4.058, -8.525], [1.991, 4.073, -8.493], [-3.974, 3.946, -7.148], [-3.993, 8.027, -7.086], [-0.021, 4.085, -7.11], [-4.003, 5.984, -5.708], [0.0, 2.037, -5.696], [-0.004, 6.032, -5.653], [-2.007, 2.007, -4.257], [-2.007, 6.02, -4.257], [-6.02, 6.02, -4.257], [-2.007, 4.013, -2.838], [-6.02, 4.013, -2.838], [2.007, 4.013, -2.838], [0.0, 0.0, -1.419], [0.0, 4.013, -1.419], [-4.013, 4.013, -1.419], [0.0, 2.007, 0.0], [0.0, 6.02, 0.0], [-4.013, 6.02, 0.0], [-2.007, 6.02, 1.419], [2.007, 2.007, 1.419], [-2.007, 2.007, 1.419], [-6.02, 4.013, 2.838], [2.007, 4.013, 2.838], [-2.007, 4.013, 2.838], [0.0, 4.013, 4.257], [-4.013, 4.013, 4.257], [-8.027, 4.013, 4.257], [-0.06, 6.023, 5.689], [-4.001, 6.019, 5.671], [0.032, 2.003, 5.697], [-2.034, 1.988, 7.03], [-5.954, 5.955, 7.134], [-2.066, 6.049, 7.17], [2.066, 3.991, 8.444], [-2.057, 3.974, 8.47], [-6.033, 4.024, 8.692], [0.032, 3.878, 9.758], [-0.118, 0.654, 9.935], [0.097, 5.65, 10.044], [-3.955, 3.845, 10.066], [1.4, 2.029, 11.46], [-1.941, 1.237, 11.464], [-3.501, 6.726, 11.566], [-1.172, 4.405, 11.686], [-6.136, 4.12, 11.835], [-0.487, 2.513, 11.913], [0.22, 5.769, 11.903], [2.701, 3.364, 12.022], [-2.981, 4.948, 12.19], [-1.583, 6.348, 12.5], [-4.861, 5.485, 12.536], [-2.401, 3.04, 12.548], [0.812, 3.91, 12.551], [0.074, 0.698, 12.565], [-6.137, 4.179, 13.839], [2.681, 3.372, 13.956], [-0.514, 2.554, 13.927], [0.293, 5.778, 13.938], [-2.908, 4.969, 14.094], [-4.801, 5.519, 14.469], [-1.553, 6.365, 14.465], [0.053, 0.693, 14.467], [0.821, 3.926, 14.479], [-2.357, 3.09, 14.49], [1.38, 2.075, 14.997], [-3.424, 6.871, 15.005], [-1.026, 4.484, 15.016], [-1.804, 1.236, 15.008], [-4.207, 3.676, 15.023], [-2.344, 3.131, 16.437], [0.855, 3.933, 16.428], [-4.758, 5.536, 16.421], [-1.549, 6.336, 16.418], [0.049, 0.714, 16.421], [-4.205, 3.676, 16.954], [-0.994, 4.49, 16.954], [1.398, 2.079, 16.941], [-3.405, 6.893, 16.936], [-1.799, 1.273, 16.948], [-0.446, 2.631, 17.475], [2.766, 3.426, 17.454], [-2.851, 5.039, 17.464], [0.363, 5.84, 17.482], [-6.063, 4.232, 17.458], [-4.186, 3.693, 18.892], [-0.967, 4.504, 18.897], [1.422, 2.087, 18.882], [-3.393, 6.898, 18.876], [-1.776, 1.295, 18.892], [-6.052, 4.242, 19.391], [-2.828, 5.048, 19.4], [-0.421, 2.655, 19.41], [2.775, 3.448, 19.386], [0.389, 5.865, 19.419], [-2.27, 3.203, 19.983], [0.933, 4.005, 19.961], [-4.693, 5.596, 19.884], [-1.47, 6.403, 19.903], [0.118, 0.787, 19.905], [-6.034, 4.257, 21.328], [-2.798, 5.061, 21.343], [-0.394, 2.667, 21.355], [2.776, 3.46, 21.326], [0.435, 5.897, 21.365]]}, "structure_relaxed_in_r2scan": {"lattice_angstrom": [[4.013, 4.013, 0.0], [-8.027, 4.013, 0.0], [0.989, 0.664, 36.408]], "species": ["Nb", "Nb", "Nb", "Nb", "Nb", "H", "H", "H", "H", "H", "H", "H", "H", "H", "H", "Nb", "Nb", "Nb", "Nb", "Nb", "H", "H", "H", "Ge", "Ge", "Ge", "Ge", "Ge", "Ge", "Ge", "Ge", "Ge", "Ge", "Ge", "Ge", "Ge", "Ge", "Ge", "Ge", "Ge", "Ge", "Ge", "Ge", "Ge", "Ge", "Ge", "Ge", "Ge", "Ge", "Ge", "Ge", "Ge", "Ge", "Ge", "Ge", "Ge", "Ge", "Ge", "Ge", "Ge", "Ge", "Ge", "Ge", "Ge", "Ge", "Ge", "Ge", "H", "Ge", "H", "H", "H", "H", "Nb", "Nb", "Nb", "Nb", "Nb", "H", "H", "H", "H", "H", "H", "H", "H", "H", "H", "Nb", "Nb", "Nb", "Nb", "Nb", "H", "H", "H", "H", "H", "H", "H", "H", "H", "H", "Nb", "Nb", "Nb", "Nb", "Nb", "H", "H", "H", "H", "H", "H", "H", "H", "H", "H", "Nb", "Nb", "Nb", "Nb", "Nb", "H", "H", "H", "H", "H", "H", "H", "H", "H", "H"], "cartesian_positions_angstrom": [[-5.684, 4.901, -14.348], [-2.487, 5.692, -14.327], [3.103, 4.1, -14.329], [-0.089, 3.301, -14.276], [-3.301, 2.494, -14.273], [0.466, 1.436, -13.831], [-4.352, 6.266, -13.815], [-5.17, 3.041, -13.78], [1.273, 4.654, -13.713], [-1.937, 3.853, -13.677], [-2.446, 5.696, -12.435], [-5.696, 4.928, -12.424], [3.131, 4.078, -12.349], [-0.096, 3.323, -12.29], [-3.218, 2.456, -12.313], [0.443, 1.486, -11.914], [-4.298, 6.23, -11.873], [-5.102, 3.039, -11.881], [1.311, 4.604, -11.814], [-1.938, 3.884, -11.734], [-7.013, 3.67, -11.409], [-3.827, 4.362, -11.236], [-0.491, 5.22, -11.185], [1.956, 2.094, -9.852], [-1.269, 1.947, -9.944], [-2.681, 6.052, -9.754], [-1.978, 3.987, -8.602], [-5.993, 4.056, -8.48], [2.001, 4.107, -8.485], [-3.971, 3.922, -7.117], [-4.003, 8.019, -7.068], [-0.017, 4.078, -7.106], [-4.004, 5.975, -5.701], [-0.002, 2.034, -5.693], [-0.005, 6.012, -5.635], [-2.007, 2.007, -4.257], [-2.007, 6.02, -4.257], [-6.02, 6.02, -4.257], [-2.007, 4.013, -2.838], [-6.02, 4.013, -2.838], [2.007, 4.013, -2.838], [0.0, 0.0, -1.419], [0.0, 4.013, -1.419], [-4.013, 4.013, -1.419], [0.0, 2.007, 0.0], [0.0, 6.02, 0.0], [-4.013, 6.02, 0.0], [-2.007, 6.02, 1.419], [2.007, 2.007, 1.419], [-2.007, 2.007, 1.419], [-6.02, 4.013, 2.838], [2.007, 4.013, 2.838], [-2.007, 4.013, 2.838], [0.0, 4.013, 4.257], [-4.013, 4.013, 4.257], [-8.027, 4.013, 4.257], [-0.038, 6.028, 5.688], [-3.99, 6.022, 5.641], [0.041, 2.007, 5.692], [-2.012, 2.021, 7.041], [-5.93, 5.983, 7.099], [-2.064, 6.061, 7.136], [2.063, 4.008, 8.434], [-2.072, 4.018, 8.474], [-6.037, 4.044, 8.635], [0.032, 3.862, 9.743], [-0.074, 0.718, 9.873], [0.113, 5.797, 10.012], [-3.988, 3.745, 10.04], [1.436, 2.009, 11.443], [-1.928, 1.251, 11.425], [-3.454, 6.688, 11.346], [-1.21, 4.397, 11.534], [-6.112, 4.095, 11.868], [-0.489, 2.513, 11.942], [0.214, 5.729, 11.918], [2.786, 3.33, 12.008], [-2.971, 4.938, 12.118], [-1.592, 6.314, 12.479], [-4.822, 5.463, 12.508], [-2.431, 3.046, 12.533], [0.858, 3.88, 12.541], [0.115, 0.673, 12.544], [-6.123, 4.158, 13.818], [2.694, 3.364, 13.91], [-0.535, 2.56, 13.905], [0.281, 5.739, 13.897], [-2.919, 4.944, 14.012], [-4.778, 5.516, 14.461], [-1.551, 6.328, 14.451], [0.037, 0.69, 14.428], [0.83, 3.892, 14.452], [-2.384, 3.074, 14.475], [1.386, 2.039, 15.027], [-3.421, 6.869, 15.046], [-1.034, 4.442, 15.053], [-1.824, 1.217, 15.05], [-4.24, 3.658, 15.051], [-2.358, 3.106, 16.444], [0.855, 3.904, 16.429], [-4.755, 5.519, 16.426], [-1.551, 6.304, 16.422], [0.044, 0.702, 16.414], [-4.218, 3.647, 17.016], [-1.004, 4.447, 17.024], [1.406, 2.051, 17.012], [-3.404, 6.865, 17.014], [-1.819, 1.249, 17.023], [-0.452, 2.591, 17.596], [2.761, 3.401, 17.579], [-2.864, 5.007, 17.581], [0.34, 5.807, 17.598], [-6.074, 4.208, 17.577], [-4.203, 3.648, 18.963], [-0.99, 4.456, 18.974], [1.411, 2.061, 18.959], [-3.4, 6.865, 18.956], [-1.797, 1.256, 18.973], [-6.071, 4.21, 19.524], [-2.851, 5.007, 19.525], [-0.444, 2.601, 19.543], [2.772, 3.41, 19.526], [0.362, 5.803, 19.546], [-2.313, 3.149, 20.152], [0.911, 3.946, 20.15], [-4.711, 5.558, 20.094], [-1.506, 6.364, 20.113], [0.104, 0.748, 20.112], [-6.065, 4.214, 21.493], [-2.838, 5.0, 21.5], [-0.453, 2.625, 21.525], [2.755, 3.413, 21.498], [0.37, 5.816, 21.529]]}}], "notes_on_the_results": {"notes": ["at hole barriers under 0.02 eV the Fermi level is inside r²SCAN's own valence band, whose holes may hold the barrier up", "the search could add or remove atoms at the chemical potentials given, as if from a reservoir, and the interface energy includes what that gained; had the two crystals been their only source, with pure elements left over, the same cells would give 1.27 J/m², or less if those elements reacted in turn"]}, "run_times": ["structure search with the learned potential PET-MAD, 6 runs (133 to 266 atoms): 622 to 1,483 s each on 16 vCPUs (AMD EPYC).", "r²SCAN relaxation in our DFT code, 3 runs (133 to 221 atoms): 195 to 387 s each on 16 vCPUs (AMD EPYC).", "r²SCAN single point in our DFT code (221 atoms): 436 s on 60 vCPUs (AMD EPYC).", "r²SCAN relaxation in our DFT code (266 atoms): 433 s on 60 vCPUs (AMD EPYC).", "r²SCAN single point in our DFT code, 2 runs (211 to 266 atoms): 133 to 229 s each on 60 vCPUs (AMD EPYC).", "r²SCAN single point in our DFT code (133 atoms): 132 s on 16 vCPUs (AMD EPYC)."]}